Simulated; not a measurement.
{"formula": "Na3Tb2YTe6", "space_group": "C2/m", "property": "refractive index and optical absorption", "method": {"name": "r²SCAN+rVV10 by independent particles, moved to HSE06's gap, without excitons, local fields, phonons or spin–orbit coupling", "program": "our DFT code", "known_error": "We have no test with 4f electrons held in the core, and in our tests on 54 other crystals with direct gaps over 1.2 eV, it missed the refractive index measured below the gap by 3% on average."}, "notes": ["If p, d or f levels of Te form a band edge, spin–orbit coupling mixes them, which can brighten a weak or forbidden transition, though not one that parity forbids, and can shrink the spread between polarisations. The 4f electrons of Tb are held in the core, so every transition from or to them is missing, and the real crystal can absorb light below these onsets.", "The onsets share the error of HSE06's gap. In our tests on six semiconductors with 4f electrons in the core, HSE06's gap was narrower than the measured one, mostly an edge of absorption, by 0.35 eV on average and by up to 0.6.", "Coordinates of k are in the reciprocal axes of the conventional cell.", "The remaining notes are on the crystal's structure and ground state.", "Tb is calculated as trivalent, with its 4f electrons held in the core, so their moment and levels are left out. Its PAW file is pslibrary's, regenerated with an added f projector that was set by agreement with VASP.", "The gap in r²SCAN+rVV10 is typically 20 to 30% too narrow, by our tests.", "With spin–orbit coupling a gap in r²SCAN+rVV10 is usually too narrow, so it needn't be nearer the real one than the gap without.", "The ground state's values with spin–orbit coupling are our DFT code's without it, plus the changes that VASP finds in r²SCAN, since our DFT code can't add it with our PAW files that hold 4f electrons in the core."], "caution": "Some of these results are doubtful; see the notes after them.", "values": {"refractive_index_at_long_wavelengths": 2.61, "electronic_permittivity": 6.83, "refractive_index_at_589_nm": 2.94, "refractive_index_at_589_nm_by_polarisation": {"perpendicular to the ab plane": 2.74, "along b": 3.04, "along a": 3.04}, "birefringence_at_long_wavelengths": 0.169, "birefringence_at_589_nm": 0.305, "abbe_number": null, "onset_of_direct_absorption_at_1_per_μm_eV": 2.86, "onset_above_band_gap_eV": 1.08, "onset_of_direct_absorption_at_10_per_μm_eV": 2.94, "direct_absorption_at_589_nm_per_μm": 0, "efficiency_of_an_ideal_solar_cell_0.5_μm_thick_by_direct_absorption_percent": 3.6}, "structure": {"cell": {"a": 7.623, "b": 13.201, "c": 7.851, "beta": 108.88}, "sites": [["Na", "2a", 0, 0, 0], ["Na", "4g", 0, 0.3332, 0], ["Tb", "4h", 0, 0.1666, 0.5], ["Y", "2d", 0, 0.5, 0.5], ["Te", "4i", 0.2459, 0, 0.7362], ["Te", "8j", 0.2452, 0.3336, 0.7361]], "relaxed_in": "r²SCAN+rVV10", "starting_structure": "a calculated one from the Alexandria database"}, "ground_state": {"method": "r²SCAN+rVV10", "program": "our DFT code", "energy_above_hull_meV_per_atom": 0, "magnetic_order_without_4f_moments": "none"}, "notes_on_the_results": {"notes": ["Every transition is moved up by 0.38 eV, which makes the least direct gap 2.43 eV, as in HSE06. The band gap in HSE06 is 1.78 eV, and without phonons nothing is absorbed between the two.", "The transition across r²SCAN+rVV10's least direct gap, at a point near k = (0.01, 0.8, 0), is forbidden or nearly so: its Kane energy 2|p|²/m is under 0.01 eV. The first transition at that point whose mean Kane energy is 1 eV or more lies 0.71 eV higher.", "Direct absorption that is under 1 per μm, but can still matter in a thick piece, begins at the least direct gap of 2.43 eV.", "Some polarisation reaches 1 per μm at 2.85 eV, and at 2.97 eV all of them do, a spread of 0.12 eV. The first polarisation lies along a and the last perpendicular to the ab plane, 89° apart.", "Up to 9 eV, the mean ε₂, smoothed by 0.1 eV, has peaks of 15 at 3.2 eV and 11 at 5.3 eV.", "The mean index rises by 0.4052 from 656 to 486 nm, for an Abbe number of 4.8, which doesn't count, since the crystal absorbs at or near those wavelengths.", "Sunlight (AM1.5G) offers 20.3 mA/cm² above the band gap of 1.78 eV, of which a film 500 nm thick on a mirror, with no reflection at its front, absorbs 2.8 by direct transitions. With only the radiative loss of a perfect absorber with that gap, a film's efficiency would be 3.6%. With so indirect a gap a real film also absorbs with a phonon's help, as silicon does, and could be far more efficient.", "Spin–orbit coupling, which is left out, narrows the least direct gap by an estimated 0.13 eV, and may move the onsets by as much. A solar cell's efficiency could be far from this one.", "The remaining notes are on the crystal's structure and ground state.", "The ground state's band edges weren't searched for again with spin–orbit coupling, so its gap with that may be too wide."]}, "run_times": {"this_property": ["Our DFT code, HSE06 single point with band energies (12 atoms, 36 k-points, bands at 5 k-points): 5.1 min on 16 vCPUs (Intel Xeon).", "Our DFT code, r²SCAN+rVV10 single point with independent-particle optics (12 atoms, 45 k-points, 159 bands, k·p interpolation between the k-points): 2.2 min on 4 vCPUs (Intel Xeon).", "Our DFT code, r²SCAN+rVV10 single point with independent-particle optics (12 atoms, 45 k-points, 1 k-point for the optics, 39 empty bands): 39 s on 4 vCPUs (Intel Xeon).", "Together these used 93 vCPU-minutes."]}}